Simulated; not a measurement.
{"material": "amorphous SiO₂/largely crystalline HfO₂ with an oxide layer of 75% Sm and 25% P", "family": "dipole layers between amorphous silica and largely crystalline hafnia", "design": {"dopant": "Sm", "codopant": "P", "share": 25}, "added_cations_1e14_per_cm2": {"P": 1.81, "Sm": 5.44}, "method": "Learned potentials made this structure. NEP89 quenched the two films, and PET-MAD relaxed them, and then, with every mass set to 25 u, melted the middle of the stack at 5000 K, held it at 3200 K for 4.5 ps, cooled it to 1400 K in 9 ps and then to 100 K, and relaxed it. r²SCAN in our DFT code at 500 eV (PAW, Γ point, dipole correction) then relaxed it for up to 12 steps, towards 0.12 eV/Å. Atoms tagged 0 stayed where the potentials put them, and those tagged 2 moved as one body. The undoped stacks' and crystalline oxides' values were calculated beforehand in our DFT code, with the same PAW files. A threshold shift is the vacuum step of a blank, which is the same stack with a layer of HfO₂, less this stack's. The learned potential is poor for open 4f shells, so it melted Y in place of Sm, and only the DFT relaxation tells the two apart. There Sm is trivalent, with its 4f electrons held in the core, so their levels are left out of the gap. In trials with P alone, no chain of bonds joined the silica to the hafnia in 3 of 16 cells. The shift of such a cell is that of two separate faces with the oxide between them, and not of a bonded gate stack.", "check_against_measurements": "This method missed its check: for six elements, differences between mean shifts were 0.32 V off, where 0.25 was allowed and predicting no change gives 0.44. That supports a large change's direction, and not its size. The other quantities are unchecked. No measured shift was compared for P. No measured shift was compared for Sm.", "limits": "There is no silicon channel, gate metal or fixed charge, and the layer was put at the interface by hand. The potentials have no explicit long-range electrostatics. PET-MAD's energies favour large dipoles more than r²SCAN's do, so it probably exaggerates differences between layers. The slab's free faces can set its gap. The melt's height is fixed by an assumed volume for each oxide, which the added thickness mostly repeats.", "note": "This is one small glass. Its step scatters from glass to glass by 0.6 to 1.2 V, depending on the layer, so only the mean of many is a prediction. A state's shares are as our DFT code divides it among the atoms, and another division would give other shares.", "caution": "Some of these results are doubtful; see the notes after them.", "zero_of_the_shifts": "The blank only adds HfO₂ to HfO₂, which should shift nothing, yet its vacuum step lies 0.26 ± 0.05 V from that of the stack with no layer, for an unknown cause. So the zero of these shifts is unsure by about that much, and those from the blank were mostly more negative than the measured ones.", "threshold_shift_of_all_cells_V": {"mean": -0.531, "standard_error": 0.08, "cells": 126, "mean_from_the_stack_with_no_layer": -0.278}, "r2SCAN": {"vacuum_step_hafnia_less_silica_eV": 0.204, "slab_gap_eV": 3.702, "highest_filled_state_shares": {"O": 0.96, "Si": 0.0, "Hf": 0.04, "P": 0.0, "Sm": 0.0}, "lowest_empty_state_shares": {"O": 0.66, "Si": 0.28, "Hf": 0.01, "P": 0.0, "Sm": 0.05}, "threshold_shift_V": -1.764, "largest_force_left_eV_per_angstrom": 0.502, "dopants": {"P": {"effective_coordination_number": 3.96, "oxygen_bond_angstrom": 1.535, "share_of_its_oxygens_on_Si": 0.38, "share_of_its_oxygens_on_Hf": 0.38}, "Sm": {"effective_coordination_number": 5.21, "oxygen_bond_angstrom": 2.312, "share_of_its_oxygens_on_Si": 0.52, "share_of_its_oxygens_on_Hf": 0.56}}, "Si_O_Si_bridges": 40, "oxygens_on_one_Si": 16, "O_O_bonds": 0}, "structure_from_the_learned_potentials": {"cell_angstrom": [10.5, 10.5, 30.0], "elements": "O O Si O O O O Si Si O O Si O O O Si O O Si Si Si O O Si O O O Si O O Si Si O O O O O Si Si O O O Si Si O O Si O O Si O O O O O O O O O Si O Si Si O O O O Si Si O O Si O Hf O Hf O Hf Hf O O Hf Hf O O O O Hf O O O O O O O Hf O Hf O Hf O Hf O O Hf O O Hf O O O Hf O Hf O O O O O Hf O O O Hf O O O O Hf Hf O Hf Hf Hf O O O Hf O O O O O Hf O O O P O O Sm O O Sm Sm Sm O O O O O P O O Sm Sm", "tags": "0111010001010011100100100000110011000100101011101110101000011010111101111122111211212222112221121111121221112222222211111211121212211212222112221111111111111111111111", "positions_angstrom": [[2.293, 9.936, 7.359], [8.007, 2.626, 11.702], [5.163, 7.249, 11.973], [2.934, 4.638, 11.163], [10.026, 10.475, 7.564], [7.946, 7.256, 9.98], [7.614, 9.796, 6.255], [3.198, 8.731, 6.765], [0.568, 2.601, 8.832], [5.661, 0.671, 11.065], [9.346, 1.275, 5.467], [2.09, 9.774, 13.573], [1.461, 1.271, 8.84], [9.196, 4.045, 5.599], [6.412, 1.662, 13.511], [6.924, 5.952, 9.825], [1.138, 0.518, 14.026], [6.15, 9.936, 8.411], [1.002, 10.329, 8.259], [2.982, 8.163, 16.08], [3.392, 6.002, 7.641], [3.493, 7.612, 7.917], [6.771, 4.239, 13.547], [0.441, 7.893, 5.964], [5.853, 1.203, 6.449], [0.282, 7.858, 7.606], [1.754, 5.787, 7.707], [6.083, 5.442, 6.906], [1.881, 8.397, 17.299], [5.566, 7.335, 13.527], [0.398, 6.431, 8.416], [9.341, 2.633, 6.388], [3.532, 6.644, 16.135], [3.697, 2.426, 9.907], [2.081, 8.043, 5.692], [0.166, 2.857, 7.29], [4.703, 9.292, 6.283], [3.049, 3.898, 9.763], [6.062, 10.117, 6.794], [10.09, 9.16, 5.383], [3.478, 4.986, 13.714], [6.029, 2.026, 8.91], [2.827, 5.606, 12.429], [9.2, 10.286, 6.159], [0.861, 9.6, 9.722], [1.492, 3.788, 9.348], [0.294, 9.768, 11.223], [9.614, 5.577, 7.821], [9.234, 1.852, 14.225], [6.652, 2.985, 12.58], [9.712, 2.645, 9.734], [6.267, 6.156, 8.349], [3.537, 6.998, 11.919], [4.55, 5.86, 6.44], [1.347, 9.111, 12.253], [10.116, 6.56, 5.452], [7.469, 5.895, 6.133], [5.995, 3.833, 6.91], [8.076, 2.392, 7.368], [5.22, 2.033, 10.326], [3.579, 10.196, 13.339], [9.087, 5.544, 6.244], [8.889, 3.56, 10.767], [3.85, 4.76, 8.611], [9.374, 8.903, 11.052], [9.334, 6.586, 12.244], [5.844, 6.09, 11.004], [9.355, 7.307, 10.787], [6.465, 2.39, 7.392], [7.933, 4.686, 10.051], [0.131, 6.694, 9.985], [10.043, 0.619, 13.589], [8.869, 5.515, 18.038], [8.052, 8.836, 19.513], [4.77, 0.487, 22.607], [8.262, 1.749, 24.186], [7.694, 3.565, 16.27], [1.254, 5.66, 20.52], [6.076, 3.192, 17.832], [6.508, 2.9, 24.615], [6.617, 10.305, 15.311], [8.618, 5.419, 16.023], [10.008, 4.334, 23.084], [8.807, 0.077, 19.983], [4.77, 5.737, 22.602], [10.015, 0.458, 24.56], [1.259, 0.492, 22.603], [4.764, 6.996, 24.183], [5.881, 1.209, 18.937], [6.797, 8.908, 17.958], [10.018, 8.15, 24.613], [8.266, 8.465, 22.8], [4.767, 8.464, 22.795], [6.442, 9.437, 20.852], [7.018, 6.452, 15.917], [4.763, 1.749, 24.186], [4.33, 9.611, 18.709], [4.983, 0.103, 20.397], [0.103, 2.244, 18.587], [10.318, 6.962, 18.213], [8.063, 0.947, 17.154], [1.26, 1.749, 24.185], [2.335, 2.536, 17.536], [1.259, 3.216, 22.794], [1.261, 7.0, 24.18], [3.211, 9.671, 20.968], [1.204, 7.605, 19.899], [8.747, 1.633, 18.839], [6.519, 0.458, 24.558], [4.762, 3.211, 22.791], [3.012, 5.707, 24.546], [10.015, 9.586, 23.087], [8.258, 5.742, 22.603], [3.011, 4.33, 23.081], [8.26, 3.215, 22.796], [1.254, 5.74, 22.6], [7.755, 3.354, 19.087], [2.933, 4.709, 20.947], [6.496, 6.399, 19.443], [7.516, 1.727, 15.307], [9.584, 8.838, 18.061], [3.012, 8.147, 24.612], [4.644, 3.828, 19.12], [5.697, 10.414, 17.135], [10.035, 4.655, 20.86], [6.513, 5.707, 24.559], [3.86, 6.489, 18.978], [6.512, 8.148, 24.617], [4.846, 5.382, 20.385], [6.518, 9.582, 23.089], [8.27, 0.491, 22.605], [2.425, 9.092, 19.231], [8.158, 5.24, 20.099], [6.511, 4.334, 23.086], [5.588, 1.87, 16.424], [10.01, 2.901, 24.613], [3.012, 0.458, 24.554], [8.264, 6.997, 24.187], [3.011, 2.898, 24.611], [4.341, 9.064, 16.212], [9.058, 7.14, 19.981], [1.264, 8.466, 22.789], [10.009, 5.708, 24.556], [3.015, 9.582, 23.086], [1.153, 5.376, 18.514], [1.176, 5.867, 12.722], [10.183, 0.62, 11.902], [10.213, 5.4, 12.801], [9.391, 9.761, 14.166], [5.164, 4.724, 16.818], [5.539, 7.077, 17.567], [5.565, 3.218, 11.392], [5.753, 8.658, 11.431], [3.08, 4.715, 17.66], [5.347, 5.44, 14.67], [5.615, 10.006, 13.377], [0.71, 0.688, 16.73], [2.008, 8.652, 14.81], [9.722, 5.052, 14.162], [6.54, 4.46, 21.047], [10.03, 4.285, 11.736], [1.28, 1.498, 17.882], [1.797, 0.456, 18.93], [10.07, 6.936, 16.21], [7.05, 9.767, 10.182], [10.371, 9.251, 16.029]]}, "structure_after_r2SCAN": {"cell_angstrom": [10.5, 10.5, 30.0], "elements": "O O Si O O O O Si Si O O Si O O O Si O O Si Si Si O O Si O O O Si O O Si Si O O O O O Si Si O O O Si Si O O Si O O Si O O O O O O O O O Si O Si Si O O O O Si Si O O Si O Hf O Hf O Hf Hf O O Hf Hf O O O O Hf O O O O O O O Hf O Hf O Hf O Hf O O Hf O O Hf O O O Hf O Hf O O O O O Hf O O O Hf O O O O Hf Hf O Hf Hf Hf O O O Hf O O O O O Hf O O O P O O Sm O O Sm Sm Sm O O O O O P O O Sm Sm", "tags": "0111010001010011100100100000110011000100101011101110101000011010111101111122111211212222112221121111121221112222222211111211121212211212222112221111111111111111111111", "positions_angstrom": [[2.293, 9.936, 7.359], [7.965, 2.314, 11.506], [5.198, 7.062, 11.995], [3.001, 4.538, 11.2], [10.026, 10.475, 7.564], [7.988, 7.136, 10.035], [7.614, 9.796, 6.255], [3.198, 8.731, 6.765], [0.568, 2.601, 8.832], [5.246, 0.486, 10.828], [9.346, 1.275, 5.467], [2.246, 9.653, 13.548], [1.461, 1.271, 8.84], [9.196, 4.045, 5.599], [6.673, 0.948, 13.263], [6.942, 5.876, 9.817], [1.21, 0.314, 14.088], [6.15, 9.936, 8.411], [1.002, 10.329, 8.259], [3.182, 8.08, 16.045], [3.392, 6.002, 7.641], [3.493, 7.612, 7.917], [6.852, 3.379, 13.795], [0.441, 7.893, 5.964], [5.853, 1.203, 6.449], [0.282, 7.858, 7.606], [1.754, 5.787, 7.707], [6.083, 5.442, 6.906], [2.16, 8.333, 17.304], [5.676, 6.983, 13.533], [0.398, 6.431, 8.416], [9.341, 2.633, 6.388], [3.78, 6.587, 16.162], [3.631, 2.443, 9.771], [2.081, 8.043, 5.692], [0.166, 2.857, 7.29], [4.703, 9.292, 6.283], [3.015, 3.916, 9.748], [6.062, 10.117, 6.794], [10.09, 9.16, 5.383], [3.536, 4.813, 13.792], [6.029, 2.026, 8.91], [2.874, 5.443, 12.515], [9.2, 10.286, 6.159], [0.906, 9.554, 9.692], [1.451, 3.822, 9.359], [0.404, 9.672, 11.221], [9.614, 5.577, 7.821], [9.38, 1.753, 14.185], [6.658, 2.389, 12.522], [9.711, 2.586, 9.701], [6.267, 6.156, 8.349], [3.567, 6.854, 12.024], [4.55, 5.86, 6.44], [1.487, 9.012, 12.22], [10.116, 6.56, 5.452], [7.469, 5.895, 6.133], [5.995, 3.833, 6.91], [8.076, 2.392, 7.368], [5.08, 1.941, 10.246], [3.721, 10.112, 13.322], [9.087, 5.544, 6.244], [8.824, 3.416, 10.737], [3.85, 4.76, 8.611], [9.483, 8.812, 11.098], [9.386, 6.477, 12.262], [5.836, 5.928, 10.983], [9.397, 7.237, 10.822], [6.465, 2.39, 7.392], [7.882, 4.553, 10.03], [0.163, 6.634, 9.99], [10.133, 0.486, 13.556], [8.99, 5.529, 18.102], [8.311, 8.96, 19.536], [4.986, 0.356, 22.632], [8.478, 1.618, 24.211], [7.806, 3.658, 16.247], [1.453, 5.504, 20.552], [6.36, 3.135, 17.923], [6.724, 2.769, 24.64], [6.91, 10.304, 15.564], [8.785, 5.453, 16.089], [10.225, 4.203, 23.109], [9.035, 0.238, 19.901], [4.986, 5.606, 22.627], [10.232, 0.327, 24.585], [1.475, 0.361, 22.628], [4.98, 6.865, 24.208], [5.9, 1.185, 18.945], [7.104, 8.997, 17.972], [10.234, 8.018, 24.638], [8.482, 8.334, 22.825], [4.983, 8.332, 22.82], [6.685, 9.427, 20.87], [7.206, 6.479, 15.832], [4.979, 1.618, 24.211], [4.721, 9.335, 18.716], [5.132, -0.02, 20.426], [0.741, 2.118, 18.85], [10.47, 6.929, 18.311], [8.439, 1.25, 17.104], [1.476, 1.618, 24.21], [2.786, 2.304, 17.471], [1.475, 3.085, 22.818], [1.478, 6.869, 24.205], [3.462, 9.438, 20.979], [1.344, 7.451, 19.965], [9.282, 1.748, 18.769], [6.735, 0.327, 24.583], [4.978, 3.08, 22.816], [3.228, 5.576, 24.57], [10.231, 9.455, 23.112], [8.474, 5.611, 22.628], [3.227, 4.199, 23.106], [8.476, 3.084, 22.82], [1.47, 5.609, 22.625], [8.071, 3.306, 19.128], [3.142, 4.574, 20.951], [6.626, 6.298, 19.499], [7.621, 1.77, 15.242], [9.859, 8.829, 18.139], [3.229, 8.016, 24.636], [4.874, 3.836, 19.155], [5.835, 10.432, 17.242], [10.213, 4.562, 20.87], [6.729, 5.576, 24.584], [3.929, 6.678, 19.204], [6.729, 8.017, 24.642], [5.046, 5.342, 20.461], [6.734, 9.451, 23.114], [8.486, 0.36, 22.63], [2.85, 8.617, 19.27], [8.334, 5.229, 20.192], [6.727, 4.202, 23.111], [5.796, 1.892, 16.436], [10.226, 2.77, 24.638], [3.229, 0.326, 24.579], [8.48, 6.866, 24.212], [3.228, 2.767, 24.636], [4.554, 9.04, 16.074], [9.157, 7.164, 20.029], [1.481, 8.335, 22.814], [10.225, 5.577, 24.58], [3.232, 9.451, 23.111], [1.302, 5.29, 18.534], [1.196, 5.628, 12.726], [10.35, 0.547, 11.887], [10.211, 5.255, 12.812], [9.446, 9.631, 14.07], [5.412, 4.715, 16.946], [5.772, 7.09, 17.606], [5.508, 2.924, 11.501], [5.808, 8.486, 11.562], [3.233, 4.536, 17.674], [5.563, 5.057, 14.735], [5.726, 9.399, 13.897], [0.946, 0.629, 16.913], [2.212, 8.502, 14.769], [9.734, 4.961, 14.19], [6.724, 4.372, 21.074], [9.901, 4.122, 11.794], [1.768, 1.291, 18.01], [2.42, 0.211, 18.887], [10.274, 6.898, 16.285], [6.978, 9.859, 10.33], [10.555, 9.241, 16.022]]}, "notes_on_the_results": {"known_limit": "Where our DFT code holds a lanthanide's 4f shell in the core, it uses pslibrary's PAW files with an added f projector. That projector was set by agreement with VASP, so a repeat in VASP isn't wholly independent. "}, "run_times": ["melt and quench of 2 cells with the learned potential PET-MAD, 64 runs (166 atoms): 2,978 to 6,451 s each on 4 vCPUs (AMD EPYC, Intel Xeon).", "r²SCAN relaxation in our DFT code, 128 runs (166 atoms): 169 to 1,270 s each on 16 vCPUs (AMD EPYC, Intel Xeon).", "HSE06 single point in our DFT code, 3 runs (166 atoms): 434 to 578 s each on 16 vCPUs (AMD EPYC)."]}